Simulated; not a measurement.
{"formula": "HoErGeBr2", "space_group": "P3m1", "property": "effective masses", "method": {"name": "r²SCAN+rVV10 without spin–orbit coupling or phonons, as the bare bands' conductivity masses, averaged over each edge's carriers at 300 K", "program": "Our DFT code and BoltzTraP2 26.3.1"}, "notes": ["A carrier's mass is the harmonic mean over directions.", "The distance to the next band is the least at one k-point, among the states within 0.1 eV of the edge.", "Real 4f levels, which are left out, can lie within the gap, and then take the place of a band edge.", "Spin–orbit coupling splits a degenerate valence top, and can make the holes' density-of-states mass lighter.", "The remaining notes are on the crystal's structure and ground state.", "Ho and Er are calculated as trivalent, with their 4f electrons held in the core, so those moments and levels are left out. Their PAW files are pslibrary's, regenerated with an added f projector that was set by agreement with VASP."], "caution": "Some of these results are doubtful; see the notes after them.", "structure": {"cell": {"a": 4.072, "c": 9.742}, "sites": [["Ho", "1a", 0, 0, 0], ["Er", "1b", "1/3", "2/3", 0.3214], ["Ge", "1c", "2/3", "1/3", 0.1614], ["Br", "1a", 0, 0, 0.4992], ["Br", "1b", "1/3", "2/3", 0.8208]], "relaxed_in": "r²SCAN+rVV10", "starting_structure": "a calculated one from the Open Quantum Materials Database"}, "values": {"electron_mass_mₑ": 0.3, "electron_masses_by_direction_mₑ": {"in the ab plane": 0.22, "along c": 1.1}, "electron_density_of_states_mass_mₑ": 1.0, "effective_density_of_conduction_states_at_300_K_per_cm3": 2.6e+19, "conduction_bottom_at": "M", "distance_to_the_next_conduction_band_eV": 2.53, "hole_mass_mₑ": 1.0, "hole_masses_by_direction_mₑ": {"in the ab plane": 0.7, "along c": 17}, "hole_density_of_states_mass_mₑ": 2.3, "effective_density_of_valence_states_at_300_K_per_cm3": 8.9e+19, "valence_top_at": "Γ", "distance_to_the_next_valence_band_eV": 0.0}, "ground_state": {"method": "r²SCAN+rVV10", "program": "our DFT code", "energy_above_hull_meV_per_atom": 0, "magnetic_order_without_4f_moments": "none"}, "notes_on_the_results": {"notes": ["Two bands meet at the valence top, to within 5 meV.", "The gap of these bands, 0.23 eV, is well under HSE06's, 0.42, so a light band's mass is probably too light.", "The remaining notes are on the crystal's structure and ground state.", "In r²SCAN+rVV10, a gap as narrow as this crystal's is often half the real one, or less."], "on_the_method": {"known_error": "These bands' gap is far from HSE06's, which our tests don't cover, and a light band's mass can then be off by a factor of two or more."}}, "run_times": {"this_property": ["Our DFT code, r²SCAN+rVV10 single point with band energies (5 atoms, 243 k-points, bands at 54 k-points): 23 s on 4 vCPUs (Intel Xeon).", "Our DFT code, r²SCAN+rVV10 single point with band energies, 5 runs (5 atoms, 243 k-points): from 10 s (bands at 252 k-points) to 14 s (bands at 320 k-points) on 16 vCPUs (Intel Xeon), summing to 62 s.", "BoltzTraP2, band interpolation and Boltzmann transport (5 atoms, 3 bands, 737 irreducible k-points): 37 s on 4 vCPUs (AMD EPYC).", "Together these used 21 vCPU-minutes."]}}